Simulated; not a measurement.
{"formula": "MgGaSn2", "space_group": "P4/mmm", "property": "plasma frequency and Fermi velocity", "method": {"name": "r²SCAN", "program": "The DFT code and BoltzTraP2 26.3.1", "known_error": "In our tests on 28 metals, its plasma frequencies missed the measured ones by 13% in the median and were mostly too high, most of all in the magnets Fe and FeSn, at 1.7 and 2.6 times the measured."}, "notes": ["BoltzTraP2 interpolated the bands from 3495 irreducible k-points. The sums over the Fermi surface are at 300 K, without spin–orbit coupling. The plasma frequency is Drude's, unscreened. All electrons are taken to have one mean free path λ, which isn't calculated. Correlations that make electrons heavier are left out.", "The remaining notes are on the crystal's structure and ground state.", "r²SCAN puts grey tin, the reference for Sn, about 0.1 eV per atom too far below white tin, the metal (against the real difference in Mehl et al., arXiv:2010.07168). So a metal's formation energy can be about 0.1 eV too high for each Sn atom, as our fit to measured intermetallics also finds, with a wide scatter. That changes its energy above the hull only where elemental Sn is a competing phase."], "values": {"plasma_frequency_eV": 9.34, "rms_fermi_velocity_1e5_m_per_s": 14.0, "resistivity_times_mean_free_path_1e-16_ohm_m2": 8.22, "lowest_plasma_frequency_eV": 8.47, "highest_plasma_frequency_eV": 9.75, "resistivity_times_mean_free_path_along_best_axis_1e-16_ohm_m2": 7.69, "resistivity_times_mean_free_path_along_worst_axis_1e-16_ohm_m2": 9.54}, "structure": {"cell": {"a": 4.642, "c": 4.286}, "sites": [["Mg", "1a", 0, 0, 0], ["Ga", "1c", 0.5, 0.5, 0], ["Sn", "2e", 0, 0.5, 0.5]], "relaxed_in": "r²SCAN", "starting_structure": "a calculated one from the Alexandria database"}, "ground_state": {"method": "r²SCAN", "program": "dft", "energy_above_hull_meV_per_atom": 174, "magnetic_order": "none"}, "notes_on_the_results": {"notes": ["The plasma frequency is 9.75 eV in the ab plane and 8.47 along c, with a root mean square of 9.34. On their own k-mesh, these sums have 0.39 states per eV and atom at the Fermi level.", "The resistivity times λ is 7.69 × 10⁻¹⁶ Ω m² in the ab plane and 9.54 along c, with a harmonic mean of 8.22."]}, "run_times": {"this_property": ["r²SCAN single point with band energies, 7 runs (4 atoms, 490 k-points): from 8 s (bands at 90 k-points) to 14 s (bands at 512 k-points) on 4 vCPUs (AMD EPYC), summing to 79 s.", "r²SCAN single point with band energies, 2 runs (4 atoms, 490 k-points): 10 s (bands at 1,320 k-points) and 18 s (bands at 3,495 k-points) on 16 vCPUs (AMD EPYC).", "BoltzTraP2, band interpolation and Boltzmann transport, 4 runs (4 atoms, 5 bands): from 9 s (90 irreducible k-points) to 18 s (1,320 irreducible k-points) on 4 vCPUs (Intel Xeon), summing to 48 s.", "BoltzTraP2, band interpolation and Boltzmann transport (4 atoms, 5 bands, 3,495 irreducible k-points): 68 s on 32 vCPUs (Intel Xeon).", "Together these used 52 vCPU-minutes."]}}